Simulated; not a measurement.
{"formula": "K4Ti4OBr12", "space_group": "C2/m", "property": "altermagnetism and spin splitting", "method": {"name": "r²SCAN+U+rVV10 (U = 1.4 eV on Ti)", "program": "dft", "known_error": "Its classing of a given order agreed with a second analysis for all 137 antiferromagnets in our tests, so it is as sure as the calculated order and structure."}, "notes": ["In the calculated order, spins are parallel out to 2.85 Å, and opposed in all of the Ti1–Ti2 pairs at 2.93 Å and in all of the Ti2–Ti2 pairs at 4.08 Å. An element's sites are numbered as they come in the structure. The real crystal's pattern can be another.", "The remaining notes are on the crystal's structure and ground state.", "The crystal's structure is within 0.1 Å of space group I4/m.", "In our tests on five chlorides and bromides, the gap in r²SCAN with a U was up to 1.5 eV too narrow.", "r²SCAN+U+rVV10 can choose the wrong magnetic order, or give one to a crystal that really has none.", "A U can give moments to a compound with one d electron that really has none, as it does the metal SrVO₃, and VO₂, whose ions really pair."], "values": {"is_altermagnet": false, "largest_spin_moment_within_a_sphere_μB": 0.97}, "structure": {"cell": {"a": 18.14, "b": 7.374, "c": 12.804, "beta": 135.04}, "sites": [["K", "4i", 0.1864, 0, 0.7736], ["K", "4i", 0.4151, 0, 0.6001], ["Ti", "4i", 0.0346, 0, 0.1906], ["Ti", "4i", 0.1563, 0, 0.1264], ["O", "2a", 0, 0, 0], ["Br", "4i", 0.0618, 0, 0.419], ["Br", "4i", 0.356, 0, 0.291], ["Br", "8j", 0.1165, 0.2456, 0.9397], ["Br", "8j", 0.1805, 0.2451, 0.2994]], "relaxed_in": "r²SCAN+U+rVV10 (U = 1.4 eV on Ti)", "starting_structure": "a guess, made by putting other elements into another crystal's structure, and relaxing or resizing it with learned potentials"}, "ground_state": {"method": "r²SCAN+U+rVV10", "program": "dft", "energy_above_hull_meV_per_atom": 0, "magnetic_order": "antiferromagnetic"}, "notes_on_the_results": {"notes": ["It isn't an altermagnet, since an inversion takes one spin's atoms to the other's, which makes the two spins' bands the same at every k-point. None of the orders that were searched is one.", "The remaining notes are on the crystal's structure and ground state.", "Against the structure on which the magnetic orders were first compared, the lowest one's relaxation shifts atoms by up to 0.10 Å."]}}